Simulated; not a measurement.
{"material": "amorphous Al₇₆Ba₁₂Sr₁₂ oxynitride with 31% N", "family": "amorphous high-κ oxides", "design": {"base": "Al", "second": "Sr", "second_percent": 12, "third": "Ba", "third_percent": 12, "fourth": null, "fourth_percent": 0, "nitrogen": 31}, "nominal_atomic_percent": {"Al": 34.63, "Ba": 5.47, "N": 16.88, "O": 37.56, "Sr": 5.47}, "method": "One cell of this glass, which learned potentials quenched from the melt and DFT then relaxed. One cell's values scatter about the glass's. Springs kept the hot anions from pairing. So fast a quench leaves more disorder than a real glass has, and the composition may really crystallise or unmix. VASP then calculated the cells in r²SCAN+rVV10 at one k-point, without spin. A cell counts as relaxed if no force is over 0.15 eV/Å. A learned potential proposes how the ions follow a strain or a field, and directions in which it slides are pinned. That can leave one cell's modulus a fifth too high. The moduli are Voigt's averages, an upper bound. Neighbours are counted within 1.32 times the cation's usual distance to its three nearest anions, and their means are over the cations. The mean bond length averages each kind of bond's median. The formation energy is from the elements' crystals and molecules, whose runs had their own cutoff and k-meshes, with no correction. The electrons' responses are plain r²SCAN's. The spectrum is of independent electrons on a finer mesh, with the empty bands raised by HSE06's shift. Tauc's line is fitted where α is 30,000 to 200,000 per cm, and no gap is given where it ends well below the cells' lowest transitions. The index is at 633 nm, from ε∞ in a finite field, with that spectrum's dispersion.", "check_against_measurements": {"summary": "Against measurements on dense films and bulk glasses of oxides and oxynitrides, this method's mean error, and its root-mean-square error in a change, were: density 1% low and 5% (45 cases); Young's modulus 18% low and 21% (29 cases); index 1% high and 3% (34 cases); dielectric constant κ 3% low and 37% (76 cases); Tauc gap 13% low and 23% (31 cases, and 1 with no value). Over amorphous materials of all sorts, they were 1% high and 2% for 50 bond lengths, and 1% high and 13% for 53 coordination numbers. No formation energy or thermal conductivity was compared.", "properties": {"density": {"bar": "met", "least_change_taken_as_resolved": "12%"}, "Young's modulus": {"bar": "missed, with an error in a change of 21% (23% among films), against a bar of 11% and 64% for predicting no change", "least_change_taken_as_resolved": "26%"}, "refractive index": {"bar": "missed, with an error in a change of 4.1% among films, against a bar of 3.5% and 19% for predicting no change", "least_change_taken_as_resolved": "7%"}, "dielectric constant κ": {"bar": "missed, with an error in a change of 37% (45% among films), against a bar of 15% and 90% for predicting no change", "least_change_taken_as_resolved": "57%"}, "Tauc gap": {"bar": "missed, with an error in a change of 23%, against a bar of 9% and 39% for predicting no change", "least_change_taken_as_resolved": "26%"}, "mean bond length": {"bar": "missed, with an error in a change of 2.7% among films, against a bar of 2% and 22% for predicting no change", "least_change_taken_as_resolved": "4%"}, "mean coordination number": {"bar": "missed, with an error in a change of 13% (15% among films), against a bar of 10% and 69% for predicting no change", "least_change_taken_as_resolved": "17%"}}}, "atoms_in_the_cell": {"Al": 35, "Ba": 6, "N": 17, "O": 38, "Sr": 5}, "density_g_per_cm3": 3.689, "youngs_modulus_gpa": 121.838, "mean_coordination": 4.652, "mean_bond_length_angstrom": 2.141, "formation_energy_ev_per_atom": -2.616, "bulk_modulus_gpa": 95.989, "shear_modulus_gpa": 47.281, "failures": [], "structure_from_the_learned_potential": {"cubic_cell_side_angstrom": 11.119, "positions_angstrom": {"Al": [[3.781, 9.234, 2.458], [10.638, 3.007, 7.079], [2.653, 9.741, 5.394], [7.793, 4.493, 5.739], [8.55, 1.642, 4.701], [2.11, 6.522, 9.364], [1.017, 8.529, 1.254], [8.754, 1.514, 1.574], [6.781, 2.688, 10.019], [10.832, 8.722, 9.676], [0.289, 0.905, 5.249], [2.719, 9.327, 10.578], [2.055, 4.663, 6.893], [8.113, 2.093, 7.304], [1.465, 10.951, 2.814], [3.12, 7.743, 7.439], [5.665, 4.738, 0.768], [3.339, 6.598, 1.002], [2.636, 1.322, 7.181], [8.77, 4.031, 1.0], [2.161, 3.297, 4.778], [4.749, 0.362, 9.261], [0.27, 2.632, 2.512], [5.026, 9.899, 6.781], [7.466, 6.104, 3.035], [11.06, 0.094, 0.335], [3.005, 4.139, 2.233], [9.51, 2.025, 9.752], [5.543, 8.665, 4.091], [0.248, 8.2, 7.232], [6.246, 7.991, 1.12], [10.755, 0.256, 8.293], [9.445, 6.951, 0.657], [8.895, 6.815, 5.681], [0.552, 5.373, 0.822]], "Ba": [[1.019, 7.095, 4.163], [5.09, 1.593, 4.979], [5.172, 0.878, 1.561], [2.072, 2.521, 10.623], [5.932, 6.909, 8.948], [8.914, 9.677, 3.028]], "N": [[0.795, 9.581, 10.882], [3.645, 8.651, 4.202], [8.283, 2.497, 11.108], [0.646, 1.031, 1.74], [9.845, 5.23, 0.212], [1.21, 4.011, 1.849], [9.064, 3.067, 5.911], [2.868, 8.359, 1.09], [2.9, 2.982, 6.422], [0.53, 1.33, 7.03], [3.042, 5.877, 7.858], [11.038, 1.102, 9.933], [1.809, 8.456, 6.419], [10.449, 9.578, 8.092], [2.1, 5.77, 10.976], [5.677, 9.26, 2.288], [3.557, 10.976, 6.466]], "O": [[9.637, 2.959, 2.203], [10.476, 6.935, 6.394], [11.102, 7.09, 1.471], [3.281, 5.837, 2.591], [3.166, 10.894, 2.425], [3.651, 1.634, 8.66], [7.796, 1.268, 3.068], [0.662, 2.422, 4.305], [6.081, 4.295, 10.248], [1.925, 5.019, 5.148], [9.391, 8.082, 10.452], [6.098, 4.094, 5.622], [9.794, 0.393, 4.821], [7.21, 4.716, 1.802], [4.761, 8.153, 7.042], [6.084, 9.805, 5.343], [9.508, 3.206, 8.479], [8.495, 5.563, 4.372], [0.501, 4.349, 7.573], [5.18, 6.47, 0.746], [9.272, 11.104, 0.834], [4.333, 3.658, 1.134], [6.849, 2.708, 8.283], [0.512, 7.277, 8.888], [5.854, 10.494, 8.239], [3.425, 3.123, 3.599], [8.0, 7.271, 1.729], [7.991, 5.869, 6.91], [3.015, 8.129, 9.275], [7.391, 1.133, 5.959], [8.894, 0.802, 8.361], [5.934, 1.176, 10.329], [6.171, 6.964, 3.814], [8.604, 8.345, 5.018], [3.722, 10.717, 10.457], [0.545, 9.427, 2.652], [1.47, 10.915, 4.602], [6.518, 8.493, 10.625]], "Sr": [[4.373, 5.784, 4.799], [9.807, 5.608, 8.645], [8.225, 10.072, 6.553], [4.814, 3.763, 7.847], [7.797, 10.292, 10.049]]}}, "structure_relaxed_by_dft": {"cubic_cell_side_angstrom": 11.117, "positions_angstrom": {"Al": [[3.78, 9.241, 2.456], [10.633, 3.006, 7.064], [2.655, 9.742, 5.392], [7.802, 4.488, 5.725], [8.544, 1.64, 4.704], [2.11, 6.51, 9.359], [1.015, 8.528, 1.252], [8.763, 1.517, 1.575], [6.771, 2.69, 10.025], [10.833, 8.718, 9.675], [0.287, 0.901, 5.25], [2.717, 9.326, 10.578], [2.049, 4.661, 6.89], [8.113, 2.106, 7.31], [1.458, 10.949, 2.817], [3.122, 7.743, 7.445], [5.667, 4.746, 0.78], [3.34, 6.597, 1.003], [2.63, 1.323, 7.18], [8.766, 4.033, 0.998], [2.157, 3.294, 4.775], [4.749, 0.365, 9.257], [0.263, 2.638, 2.52], [5.035, 9.889, 6.782], [7.465, 6.104, 3.039], [11.053, 0.096, 0.334], [3.003, 4.137, 2.235], [9.507, 2.028, 9.745], [5.547, 8.666, 4.087], [0.251, 8.197, 7.232], [6.249, 7.992, 1.131], [10.756, 0.255, 8.294], [9.444, 6.945, 0.656], [8.891, 6.819, 5.68], [0.551, 5.371, 0.821]], "Ba": [[1.025, 7.092, 4.155], [5.093, 1.564, 4.966], [5.171, 0.889, 1.564], [2.092, 2.51, 10.626], [5.914, 6.907, 8.97], [8.908, 9.673, 3.018]], "N": [[0.8, 9.587, 10.878], [3.651, 8.659, 4.203], [8.283, 2.497, 11.107], [0.621, 1.031, 1.753], [9.85, 5.222, 0.198], [1.209, 4.008, 1.849], [9.065, 3.066, 5.902], [2.868, 8.358, 1.092], [2.893, 2.987, 6.421], [0.537, 1.329, 7.031], [3.046, 5.877, 7.849], [11.041, 1.107, 9.932], [1.815, 8.452, 6.414], [10.45, 9.575, 8.091], [2.106, 5.759, 10.976], [5.676, 9.277, 2.29], [3.561, 10.971, 6.475]], "O": [[9.634, 2.97, 2.199], [10.47, 6.937, 6.398], [11.102, 7.083, 1.471], [3.277, 5.837, 2.593], [3.161, 10.898, 2.423], [3.654, 1.641, 8.655], [7.8, 1.27, 3.067], [0.657, 2.42, 4.309], [6.094, 4.308, 10.258], [1.917, 5.018, 5.144], [9.398, 8.082, 10.458], [6.105, 4.086, 5.599], [9.786, 0.386, 4.827], [7.205, 4.718, 1.811], [4.763, 8.147, 7.044], [6.092, 9.799, 5.346], [9.487, 3.201, 8.459], [8.503, 5.569, 4.37], [0.498, 4.344, 7.574], [5.184, 6.476, 0.754], [9.266, 11.102, 0.829], [4.339, 3.661, 1.14], [6.831, 2.692, 8.289], [0.518, 7.277, 8.885], [5.857, 10.489, 8.242], [3.415, 3.109, 3.592], [7.999, 7.267, 1.732], [7.983, 5.865, 6.902], [3.019, 8.119, 9.278], [7.388, 1.14, 5.963], [8.9, 0.801, 8.353], [5.926, 1.176, 10.335], [6.166, 6.964, 3.808], [8.602, 8.348, 5.009], [3.718, 10.721, 10.453], [0.546, 9.421, 2.654], [1.47, 10.908, 4.607], [6.534, 8.48, 10.632]], "Sr": [[4.364, 5.795, 4.81], [9.798, 5.609, 8.635], [8.231, 10.081, 6.551], [4.819, 3.775, 7.82], [7.779, 10.295, 10.044]]}}, "run_times": ["melt and quench on the learned potential PET-MAD-S 1.6 (with VASP's single points, to correct its pressure), 6 runs (101 atoms): 5,353 to 6,092 s each on 4 vCPUs (AMD EPYC).", "r²SCAN+rVV10 relaxation in VASP, 6 runs (101 atoms): 281 to 743 s each on 16 vCPUs (AMD EPYC, Intel Xeon).", "r²SCAN response to a field in VASP, 4 runs (101 atoms): 1,222 to 1,414 s each on 16 vCPUs (AMD EPYC, Intel Xeon).", "r²SCAN+rVV10 force constants in VASP, 4 runs (101 atoms): 547 to 666 s each on 16 vCPUs (AMD EPYC).", "r²SCAN+rVV10 elastic constants in VASP, 6 runs (101 atoms): 837 to 1,368 s each on 16 vCPUs (AMD EPYC, Intel Xeon).", "HSE06 levels in VASP, 4 runs (101 atoms): 137 to 251 s each on 16 vCPUs (AMD EPYC, Intel Xeon).", "r²SCAN optical spectrum in VASP, 4 runs (101 atoms): 620 to 993 s each on 16 vCPUs (AMD EPYC)."]}